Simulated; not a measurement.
{"formula": "YNiSb", "space_group": "F-43m", "property": "relaxed structure and ground state", "method": {"name": "optB86b-vdW", "program": "VASP 6.6.1", "in_general": "The crystal is relaxed with density functional theory in VASP, a plane-wave PAW code, using optB86b-vdW, a nonlocal van der Waals functional, with spin. DFT starts from a learned potential's guess (PET-MAD or PET-OMat) where that lies near the starting structure, and from the starting structure too where the guess goes far. A few collinear magnetic orders are tried wherever a moment survives, and the relaxation keeps the starting symmetry unless such an order lowers it. All this is at 0 K, for perfectly ordered crystals, without zero-point energy, spin–orbit coupling or a Hubbard U. VASP gives the energies, forces and stresses, and our own optimiser moves the atoms and the cell, with the stress corrected for the finite cutoff."}, "values": {"volume_Å3_per_atom": 20.96, "density_g_per_cm3": 7.11, "formation_energy_eV_per_atom": -0.935, "band_gap_eV": 0.29, "least_direct_gap_eV": 1.19, "magnetic_order": "none"}, "structure": {"cell": {"a": 6.312}, "sites": [["Y", "4a", 0, 0, 0], ["Ni", "4c", 0.25, 0.25, 0.25], ["Sb", "4b", 0.5, 0.5, 0.5]], "relaxed_in": "optB86b-vdW", "starting_structure": "a measured one from the Crystallography Open Database", "before_relaxation": {"space_group": "F-43m", "cell": {"a": 6.312}, "sites": [["Y", "4a", 0, 0, 0], ["Ni", "4c", 0.25, 0.25, 0.25], ["Sb", "4b", 0.5, 0.5, 0.5]]}}, "measured": ["Measured at an unlisted temperature: a = 6.312 Å (Proc. Rare Earth Res. Conf., 11th 2, 642, 1974; COD 1523479). The relaxed volume is the same."], "notes_on_the_results": {"notes": ["Relaxed YNiSb: space group F-43m, 3 atoms in the primitive cell, 20.96 Å³ per atom, 7.11 g/cm³", "Neighbours: Y has 4 Ni at 2.73 Å and 6 Sb at 3.16 Å. Ni has 4 Y at 2.73 Å and 4 Sb at 2.73 Å. Sb has 4 Ni at 2.73 Å and 6 Y at 3.16 Å.", "Formation energy: −0.935 eV per atom, from hcp Y (space group P6_3/mmc), ferromagnetic fcc Ni (space group Fm-3m) and rhombohedral Sb (space group R-3m).", "Magnetism: no moments survive from a start with parallel spins.", "Band gap (optB86b-vdW): 0.29 eV, indirect, from Γ to X. The least direct gap is 1.19 eV, at a point near k = (0.17, 0.06, 0). Here k is in the reciprocal axes of the conventional cell."]}, "run_times": {"this_calculation": ["VASP, optB86b-vdW single point, 5 runs (3 atoms): from 26 s (5×5×5 k-mesh, light settings) to 52 s (5×5×5 k-mesh, spin-polarised, light settings) on 16 vCPUs, summing to 3.1 min.", "The learned potential PET-OMat, finite-difference Hessian to precondition DFT's relaxation (3 atoms): 4 s on 4 vCPUs (AMD EPYC).", "VASP, optB86b-vdW relaxation (3 atoms, 5×5×5 k-mesh, 2 steps): 64 s on 16 vCPUs (AMD EPYC).", "VASP, optB86b-vdW single point with band energies (3 atoms, 7×7×7 k-mesh, bands at 99 k-points): 40 s on 16 vCPUs (AMD EPYC).", "Together these used 78 vCPU-minutes."]}}